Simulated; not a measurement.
{"formula": "Hf2CoIr", "space_group": "P4/mmm", "property": "magnetocrystalline anisotropy and orbital moments", "method": {"name": "r²SCAN with spin–orbit coupling, in the projected form, by second variation, summed by tetrahedra", "program": "dft", "known_error": "On 20 ferromagnetic metals in our tests, given their measured structures and orders, it had the measured easy direction for 16 and the anisotropy constant within a factor of two for 10, but another order can reverse its sign. r²SCAN has no unique form for spins that can tilt. On 60 random magnets with small cells, in the DFT code but with smearing, older PAW data and coarser k-meshes, the spin–orbit part in its multicollinear form, which we trust less, differed from the projected form's by a median of 21%, and had the other sign for 6. In the projected form, second variation came within 10% of self-consistent runs for 56 of the 58 of those that had both."}, "notes": ["The anisotropy field is 2K/M, the magnetic hardness is √(K/μ₀M²), and the bound on the energy product is for a coercivity as large as that field.", "With so heavy an element, second variation can be a third off a self-consistent result.", "The anisotropy is for 0 K, and includes the dipolar energy. We haven't tested the orbital moments against measurements.", "The remaining notes are on the crystal's structure and ground state.", "r²SCAN puts the magnetic metals Cr, Fe and Co too low in energy beside many of their compounds, so one that has been made can seem unstable, most of all where that element is among its competing phases.", "r²SCAN can give a metal moments that are too large, or that the real one lacks, and can choose the wrong order."], "values": {"anisotropy_constant_MJ_per_m3": 3.2, "anisotropy_energy_meV_per_magnetic_atom": 1.3, "easy_axis": "c", "direction_is_clear_of_the_k_point_error": true, "anisotropy_field_T": 29, "magnetic_hardness_parameter": 7.14, "bound_on_the_energy_product_kJ_per_m3": 16, "spin_magnetisation_T": 0.28, "orbital_moments_μB": {"spins along c": {"Hf": -0.021, "Co": 0.072, "Ir": 0.032}, "spins along a": {"Hf": -0.004, "Co": 0.073, "Ir": 0.024}}}, "structure": {"cell": {"a": 4.542, "c": 3.262}, "sites": [["Hf", "2e", 0, 0.5, 0.5], ["Co", "1a", 0, 0, 0], ["Ir", "1c", 0.5, 0.5, 0]], "relaxed_in": "r²SCAN", "starting_structure": "a calculated one from the Open Quantum Materials Database"}, "ground_state": {"method": "r²SCAN", "program": "dft", "energy_above_hull_meV_per_atom": 7, "magnetic_order": "ferromagnetic"}, "notes_on_the_results": {"notes": ["Spin–orbit coupling is added to the collinear state by second variation. In r²SCAN the spin moments within atomic spheres are Co 1.67, Ir 0.18 μB.", "The easy axis is c. Spins at right angles to it, along a, cost 1.34 meV per magnetic atom more, so K = 3.20 MJ/m³, to within about 0.14 from the k-points and how they are summed.", "In meV per magnetic atom, the energy along a less that along c is made of +1.28 from spin–orbit coupling in second variation with smearing, +0.06 from removing the smearing and +0.01 from the dipolar fields between the atoms (without a sample's shape). Half the change in each element's spin–orbit energy is Hf −0.53, Co −0.11, Ir +1.73. That splits what two elements cause together equally between them, and would add up to the first part if second order were exact.", "Orbital moments are means over a site's atoms, projected on orthogonalised (Löwdin) atomic orbitals, in second variation, and positive where parallel to the atom's spin.", "The dipolar part is summed over the spin density of the run without spin–orbit coupling. It leaves out each atom's field on itself, taking an atom to be all the points that lie nearest to it. With touching spheres as the atoms, it would be +0.00 meV per magnetic atom, in place of +0.01.", "In its projected form, r²SCAN sees the spin density only along the direction that is being tested, so a tilt of the spins away from that direction has no exchange field.", "The finest k-mesh has 4,096 points. The directions' energies are summed on it by tetrahedra, which have no smearing but converge more slowly with the k-mesh. The density, the spin and orbital moments and the elements' shares have a Gaussian smearing of 0.1 eV. The PAW data and the cutoff, of 627 eV, are the defaults of the DFT code.", "The remaining notes are on the crystal's structure and ground state.", "The crystal lies 7 meV per atom above another structure of this formula, one from the Materials Project in space group Fm-3m."]}, "run_times": {"this_property": ["r²SCAN single point (4 atoms, 512 k-points, spin-polarised): 15 s on 4 vCPUs (Intel Xeon).", "NumPy and SciPy, dipolar sum over the spin density: 2 s on 4 vCPUs (Intel Xeon).", "r²SCAN single point with force-theorem magnetic anisotropy, continued from the converged state (4 atoms, 512 k-points, 4,096-point k-mesh for the non-self-consistent bands, spin-polarised): 1.9 min on 4 vCPUs (Intel Xeon).", "Together these used 8.5 vCPU-minutes."]}}